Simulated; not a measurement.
{"formula": "FeRhAu", "space_group": "Cmcm", "property": "electric field gradients and quadrupole couplings", "method": {"name": "r²SCAN", "program": "dft", "known_error": "These runs use the DFT code's usual PAW data, as the ground state did."}, "notes": ["The gradients are for atoms at rest. Vzz is the tensor's principal value of largest size. A coupling is the size of eQVzz/h, for the isotope's tabulated quadrupole moment Q (Stone, IAEA, INDC(NDS)-0833, 2021).", "Spin–orbit coupling is left out, which can move the gradients at and beside Au. In our tests it moved some heavy elements' by next to nothing, and Bi's in Bi₂Se₃ by over half.", "The gradients are those of the magnetic state, whose order, uneven filling of the orbitals or slight distortion can give a site a gradient or an asymmetry that the structure's symmetry forbids. Where it makes a site's atoms differ, the largest is given. An NQR line leaves out the hyperfine field of that order, which would split it.", "The remaining notes are on the crystal's structure and ground state.", "r²SCAN puts the magnetic metals Cr, Fe and Co too low in energy beside many of their compounds, so one that has been made can seem unstable, most of all where that element is among its competing phases.", "The magnetic orders were compared without spin–orbit coupling, which is strong on Rh, and can change which is lowest.", "r²SCAN can give a metal moments that are too large, or that the real one lacks, and can choose the wrong order."], "caution": "Some of these results are doubtful; see the notes after them.", "values": {"sites": {"Fe": {"Vzz_1e21_V_per_m2": 0.54, "asymmetry": 0.73}, "Rh": {"Vzz_1e21_V_per_m2": 0.66, "asymmetry": 0.97}, "Au": {"Vzz_1e21_V_per_m2": 5.9, "asymmetry": 0.69, "Vzz_axis": "along b", "isotope": "197Au", "quadrupole_coupling_size_MHz": 78.0, "highest_NQR_line_MHz": 41.9}}}, "structure": {"cell": {"a": 3.99, "b": 11.004, "c": 4.034}, "sites": [["Fe", "4c", 0, 0.2489, 0.25], ["Rh", "4c", 0, 0.6063, 0.25], ["Au", "4c", 0, 0.9126, 0.25]], "relaxed_in": "r²SCAN", "starting_structure": "a calculated one from the Alexandria database"}, "ground_state": {"method": "r²SCAN", "program": "dft", "energy_above_hull_meV_per_atom": 107, "magnetic_order": "ferromagnetic"}, "notes_on_the_results": {"notes": ["By Löwdin's projections in the DFT code, Au's d orbitals hold 9.67 electrons, and dxy + dx²−y² − (dxz + dyz)/2 − dz² is −0.01, with z along the axis of Vzz. These counts move charge from anions to cations, so they compare only between sites with like neighbours, and to about 0.03 electron. A positive imbalance makes Vzz more positive, but uneven p orbitals, which aren't counted, often outweigh it.", "The gradient at Au is less sure than the known error says. Those of linear gold(I) were 11 to 38% too small, and those of square-planar gold(III) up to 1.9 mm/s off, most of all where the measured one is near zero.", "At Fe and Rh, a coarser mesh of k-points may change the gradient by up to a quarter, or by 0.04 × 10²¹ V/m² where it is small.", "Where the asymmetry is near 1, Vzz's sign and axis say little."]}, "run_times": {"this_property": ["r²SCAN single point with electric field gradients (6 atoms, 4,500 k-points, spin-polarised): 1.7 min on 16 vCPUs (Intel Xeon).", "r²SCAN single point with electric field gradients on a coarser k-mesh as a check (6 atoms, 2,112 k-points, spin-polarised): 4.6 min on 4 vCPUs (Intel Xeon).", "r²SCAN single point (6 atoms, 1,120 k-points, spin-polarised): 31 s on 16 vCPUs (Intel Xeon).", "Together these used 53 vCPU-minutes."]}}